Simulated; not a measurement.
{"formula": "BaSrAg2Te2F2", "space_group": "P4mm", "property": "point defect", "of": {"defect": "Sr on Ba's site"}, "method": {"name": "r²SCAN supercell at one k-point, searched from several starting structures in PBEsol, corrected for its size, and set against HSE06's band edges", "program": "VASP 6.6.1, with our DFT code for the band edges and the permittivity, and pydefect 0.10.1 for the correction"}, "notes": ["Charges from +2 to −2 were calculated, in a supercell of 48 atoms whose images lie 9.9 Å apart. There, at one mean-value k-point, away from Γ, VASP relaxed 15 defect structures with PBEsol, and then, with r²SCAN, the best at each charge that the defect held. A relaxation stops, often at its first step in the second functional, once it is predicted to gain under 4 meV more in the first or 8 meV in the second, and that gain is counted. One that runs out of steps may have up to 50 meV left. The size correction (after Kumagai and Oba) uses a static permittivity of 13.2 to 13.9 by axis.", "F₂ is taken as no richer than at 1000 K and 1 bar, and all else is at 0 K.", "An electron that might trap itself beside it wasn't sought. Only the nearest neighbours are listed, so longer bonds may be left out.", "The remaining notes are on the crystal's structure and ground state.", "r²SCAN puts Cu's and Ag's filled d levels too high, so such a compound's gap is typically 0.6 to 1.1 eV too narrow, and can close.", "With spin–orbit coupling a gap in r²SCAN is usually too narrow, so it needn't be nearer the real one than the gap without."], "caution": "Some of these results are doubtful; see the notes after them.", "values": {"host_band_gap_eV": 2.29, "stable_charges": [0], "transition_levels": [], "formation_energy_with_fermi_level_at_valence_band_top_eV": {"0": -0.17, "-1": 2.54, "-2": 4.86}, "formation_energy_with_fermi_level_in_mid_gap_eV": -0.17, "growth_for_these_energies": {"favours_the_defect": "most", "chemical_potentials_from_elements_at_0_K_eV": {"Sr": -3.64, "Ba": -3.81}, "in_equilibrium_with": ["the phases into which the crystal would decompose, in its place", "solid BaAgTeF from the Materials Project", "solid SrAgTeF from the Materials Project"]}}, "structure": {"cell": {"a": 4.439, "c": 9.715}, "sites": [["Ag", "2c", 0.5, 0, 0], ["Ba", "1a", 0, 0, 0.3634], ["Sr", "1b", 0.5, 0.5, 0.6436], ["Te", "1a", 0, 0, 0.8091], ["Te", "1b", 0.5, 0.5, 0.1925], ["F", "2c", 0.5, 0, 0.5159]], "relaxed_in": "r²SCAN", "starting_structure": "a calculated one from the Open Quantum Materials Database"}, "ground_state": {"method": "r²SCAN", "program": "our DFT code", "energy_above_hull_meV_per_atom": 7, "magnetic_order": "none"}, "notes_on_the_results": {"notes": ["Its formation energy is below zero at every Fermi level, so either the crystal takes up this defect in bulk, or a competing phase that would limit it isn't listed.", "Aligned by the mean electrostatic potential, HSE06's valence-band top lies 0.32 eV below r²SCAN's, and its conduction-band bottom 0.07 eV above r²SCAN's, whose gap is 1.90 eV with the supercell's settings. These values leave out spin–orbit coupling, which narrows the ground state's gap by 0.20 eV. Unless it is said below, a deep level stays put while those edges move, so its depth changes by that edge's shift.", "The defect is neutral at every Fermi level, with no level in the gap. No negative state was found to be stable in the gap (though the crossing (0/−1) lies only 0.42 eV inside the conduction band).", "At a charge of 0, it has 4 F at 2.49 Å and 4 Te at 3.56 to 3.59 Å, where Ba had 4 F at 2.67 Å and 4 Te at 3.55 Å.", "At a charge of −2 it or the atoms near it can rearrange, but the best such structure that was found misses being stable by 0.46 eV where it comes nearest: it has 4 F at 2.49 to 2.54 Å and 4 Te at 3.26 to 3.62 Å, where Ba had 4 F at 2.67 Å and 4 Te at 3.55 Å, and lies 0.3 Å off the site, and 2 Ag atoms have moved 0.8 to 1.1 Å off their sites.", "These energies put the crystal 7 meV per atom above its competing phases of other formulas, which is within the functional's error, so it is taken as level with them, which narrows the chemical potentials' range or fixes them."], "on_the_method": {"known_error": "This sort of defect wasn't checked systematically, but donors' levels deeper than 0.1 eV were 0.4 eV from measured ones on average, and anion vacancies' 0.6 eV; formation energies were 0.5 eV off for Schottky and Frenkel pairs, nearly all in halides, and a like calculation of neutral oxygen vacancies was 0.8 eV off."}}, "run_times": {"this_property": ["Our DFT code, r²SCAN single point (8 atoms, 75 k-points): 8 s on 4 vCPUs (AMD EPYC).", "Our DFT code, HSE06 single point with band energies (8 atoms, 75 k-points, bands at 1 k-point): 39 s on 16 vCPUs (AMD EPYC).", "Our DFT code, r²SCAN single point with band energies (8 atoms, 147 k-points, bands at 4 k-points): 11 s on 4 vCPUs (AMD EPYC).", "Our DFT code, r²SCAN DFPT Γ-point phonons, permittivity and Born charges with their ground state (8 atoms, 72 k-points, 200-point k-mesh for the density and further k-points of its own for the field's response): 34 s on 16 vCPUs (AMD EPYC).", "pydefect, finite-size charge corrections, 14 runs: 2 to 3 s each on 4 vCPUs, summing to 31 s.", "Its runs, timed or not, include those on the perfect crystal, and any on an element, but not those behind its hull of competing phases."]}}